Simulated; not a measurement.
{"formula": "NaPTeO5", "space_group": "P-1", "property": "infrared spectrum", "method": {"name": "r²SCAN, from the harmonic vibrations at Γ and the Born charges", "program": "dft", "known_error": "In our tests of r²SCAN on 200 measured infrared and Raman lines of 41 crystals, half of the frequencies were within 1.6% and nine in ten within 7%, soft ones worst, but no intensity was compared with a measurement."}, "notes": ["By symmetry, the optical modes are 24Ag, seen in Raman spectra alone; and 21Au, seen in infrared spectra alone.", "Only a few kinds of bond are examined in naming a mode's motion, so it may also stretch others.", "The lines are at their harmonic, transverse frequencies. Stability away from Γ wasn't calculated. Intensities are areas, averaged over directions and for a mole of the formula as it's written. A relative one has the largest as 100, and is null where symmetry forbids the line. Only the main shares of the kinetic energy are given.", "The values leave out spin–orbit coupling.", "The remaining notes are on the crystal's structure and ground state.", "The gap in r²SCAN is typically 20 to 30% too narrow, by our tests."], "values": {"infrared_active_lines": 21, "strongest_line_cm-1": 891, "its_intensity_km_per_mol": 2090, "total_intensity_km_per_mol": 7109, "highest_polar_longitudinal_frequency_cm-1": 1207, "lines": [{"frequency_cm-1": 79, "symmetry": "Ag", "relative_intensity": null, "raman_active": true, "kinetic_energy": "O 39%, Te 35%, Na 18%"}, {"frequency_cm-1": 105, "symmetry": "Ag", "relative_intensity": null, "raman_active": true, "kinetic_energy": "Te 61%, O 25%"}, {"frequency_cm-1": 117, "symmetry": "Au", "relative_intensity": 0, "raman_active": false, "kinetic_energy": "O 48%, Na 39%"}, {"frequency_cm-1": 129, "symmetry": "Ag", "relative_intensity": null, "raman_active": true, "kinetic_energy": "Te 34%, O 32%, Na 29%"}, {"frequency_cm-1": 130, "symmetry": "Au", "relative_intensity": 0, "raman_active": false, "kinetic_energy": "Na 46%, O 26%, Te 24%"}, {"frequency_cm-1": 135, "symmetry": "Ag", "relative_intensity": null, "raman_active": true, "kinetic_energy": "O 57%, P 24%", "motion": "shifts PO₄ groups"}, {"frequency_cm-1": 150, "symmetry": "Ag", "relative_intensity": null, "raman_active": true, "kinetic_energy": "O 40%, Na 28%, Te 28%"}, {"frequency_cm-1": 161, "symmetry": "Au", "relative_intensity": 3, "raman_active": false, "kinetic_energy": "O 69%, Te 19%"}, {"frequency_cm-1": 173, "symmetry": "Ag", "relative_intensity": null, "raman_active": true, "kinetic_energy": "O 69%, Na 25%"}, {"frequency_cm-1": 178, "symmetry": "Ag", "relative_intensity": null, "raman_active": true, "kinetic_energy": "O 60%, Na 17%, Te 16%"}, {"frequency_cm-1": 182, "symmetry": "Au", "relative_intensity": 4, "raman_active": false, "kinetic_energy": "Na 55%, O 38%"}, {"frequency_cm-1": 186, "symmetry": "Ag", "relative_intensity": null, "raman_active": true, "kinetic_energy": "Na 48%, O 36%"}, {"frequency_cm-1": 187, "symmetry": "Au", "relative_intensity": 15, "raman_active": false, "kinetic_energy": "O 54%, Te 27%, Na 16%"}, {"frequency_cm-1": 200, "symmetry": "Au", "relative_intensity": 23, "raman_active": false, "kinetic_energy": "O 44%, Na 33%"}, {"frequency_cm-1": 200, "symmetry": "Ag", "relative_intensity": null, "raman_active": true, "kinetic_energy": "O 48%, Na 33%"}, {"frequency_cm-1": 214, "symmetry": "Au", "relative_intensity": 1, "raman_active": false, "kinetic_energy": "O 48%, Na 36%"}, {"frequency_cm-1": 238, "symmetry": "Ag", "relative_intensity": null, "raman_active": true, "kinetic_energy": "Na 62%, O 29%"}, {"frequency_cm-1": 240, "symmetry": "Au", "relative_intensity": 16, "raman_active": false, "kinetic_energy": "O 50%, Na 38%"}, {"frequency_cm-1": 257, "symmetry": "Ag", "relative_intensity": null, "raman_active": true, "kinetic_energy": "Te 52%, O 44%"}, {"frequency_cm-1": 269, "symmetry": "Au", "relative_intensity": 24, "raman_active": false, "kinetic_energy": "O 78%, Te 15%", "motion": "turns PO₄ groups"}, {"frequency_cm-1": 286, "symmetry": "Ag", "relative_intensity": null, "raman_active": true, "kinetic_energy": "O 68%, Te 23%"}, {"frequency_cm-1": 302, "symmetry": "Ag", "relative_intensity": null, "raman_active": true, "kinetic_energy": "O 69%, Te 19%"}, {"frequency_cm-1": 311, "symmetry": "Au", "relative_intensity": 4, "raman_active": false, "kinetic_energy": "O 91%"}, {"frequency_cm-1": 374, "symmetry": "Ag", "relative_intensity": null, "raman_active": true, "kinetic_energy": "O 97%", "motion": "bends PO₄ groups"}, {"frequency_cm-1": 397, "symmetry": "Au", "relative_intensity": 4, "raman_active": false, "kinetic_energy": "O 94%", "motion": "bends PO₄ groups"}, {"frequency_cm-1": 428, "symmetry": "Au", "relative_intensity": 28, "raman_active": false, "kinetic_energy": "O 93%", "motion": "bends PO₄ groups"}, {"frequency_cm-1": 431, "symmetry": "Ag", "relative_intensity": null, "raman_active": true, "kinetic_energy": "O 95%", "motion": "bends PO₄ groups"}, {"frequency_cm-1": 482, "symmetry": "Au", "relative_intensity": 7, "raman_active": false, "kinetic_energy": "O 95%", "motion": "stretches Te–O"}, {"frequency_cm-1": 524, "symmetry": "Ag", "relative_intensity": null, "raman_active": true, "kinetic_energy": "O 96%", "motion": "stretches Te–O"}, {"frequency_cm-1": 527, "symmetry": "Au", "relative_intensity": 2, "raman_active": false, "kinetic_energy": "O 70%, P 27%", "motion": "bends PO₄ groups"}, {"frequency_cm-1": 553, "symmetry": "Au", "relative_intensity": 2, "raman_active": false, "kinetic_energy": "O 77%, P 22%", "motion": "bends PO₄ groups"}, {"frequency_cm-1": 557, "symmetry": "Ag", "relative_intensity": null, "raman_active": true, "kinetic_energy": "O 76%, P 23%", "motion": "bends PO₄ groups"}, {"frequency_cm-1": 575, "symmetry": "Ag", "relative_intensity": null, "raman_active": true, "kinetic_energy": "O 81%, P 17%", "motion": "bends PO₄ groups"}, {"frequency_cm-1": 584, "symmetry": "Au", "relative_intensity": 12, "raman_active": false, "kinetic_energy": "O 74%, P 26%", "motion": "bends PO₄ groups"}, {"frequency_cm-1": 609, "symmetry": "Ag", "relative_intensity": null, "raman_active": true, "kinetic_energy": "O 77%, P 23%", "motion": "bends PO₄ groups"}, {"frequency_cm-1": 647, "symmetry": "Au", "relative_intensity": 20, "raman_active": false, "kinetic_energy": "O 86%", "motion": "stretches Te–O"}, {"frequency_cm-1": 693, "symmetry": "Ag", "relative_intensity": null, "raman_active": true, "kinetic_energy": "O 97%", "motion": "stretches Te–O"}, {"frequency_cm-1": 887, "symmetry": "Ag", "relative_intensity": null, "raman_active": true, "kinetic_energy": "O 52%, P 47%", "motion": "stretches P–O antisymmetrically"}, {"frequency_cm-1": 891, "symmetry": "Au", "relative_intensity": 100, "raman_active": false, "kinetic_energy": "O 53%, P 46%", "motion": "stretches P–O antisymmetrically"}, {"frequency_cm-1": 919, "symmetry": "Ag", "relative_intensity": null, "raman_active": true, "kinetic_energy": "O 72%, P 28%", "motion": "stretches P–O"}, {"frequency_cm-1": 928, "symmetry": "Au", "relative_intensity": 15, "raman_active": false, "kinetic_energy": "O 87%", "motion": "stretches P–O"}, {"frequency_cm-1": 968, "symmetry": "Ag", "relative_intensity": null, "raman_active": true, "kinetic_energy": "O 84%, P 16%", "motion": "stretches P–O"}, {"frequency_cm-1": 984, "symmetry": "Au", "relative_intensity": 34, "raman_active": false, "kinetic_energy": "O 72%, P 27%", "motion": "stretches P–O antisymmetrically"}, {"frequency_cm-1": 1166, "symmetry": "Au", "relative_intensity": 24, "raman_active": false, "kinetic_energy": "O 59%, P 41%", "motion": "stretches P–O antisymmetrically"}, {"frequency_cm-1": 1174, "symmetry": "Ag", "relative_intensity": null, "raman_active": true, "kinetic_energy": "O 59%, P 41%", "motion": "stretches P–O antisymmetrically"}]}, "structure": {"cell": {"a": 5.637, "b": 6.529, "c": 6.834, "alpha": 103.14, "beta": 106.66, "gamma": 109.38}, "sites": [["Na", "2i", 0.1738, 0.3567, 0.1219], ["P", "2i", 0.1777, 0.3633, 0.6748], ["Te", "2i", 0.3804, 0.9443, 0.7448], ["O", "2i", 0.0396, 0.6419, 0.2397], ["O", "2i", 0.0508, 0.2121, 0.4253], ["O", "2i", 0.2612, 0.9326, 0.9795], ["O", "2i", 0.3739, 0.6099, 0.7012], ["O", "2i", 0.3769, 0.2755, 0.8015]], "relaxed_in": "r²SCAN", "starting_structure": "a calculated one from the Open Quantum Materials Database"}, "ground_state": {"method": "r²SCAN", "program": "dft", "energy_above_hull_meV_per_atom": 0, "magnetic_order": "none"}, "notes_on_the_results": {"notes": ["The Born charges, as means over directions and each element's atoms, are 1.16 for Na, 3.93 for P, 4.55 for Te and −1.93 for O. A line's dipole needn't follow from the mean Born charges, since their principal values run from 2.62 to 4.73 for P, from 2.35 to 5.90 for Te and from −4.47 to −0.82 for O."]}, "run_times": {"this_property": ["r²SCAN DFPT Γ-point phonons, permittivity and Born charges with their ground state (16 atoms, 48 k-points, further k-points of its own for the field's response): 38 s on 16 vCPUs (AMD EPYC)."]}}